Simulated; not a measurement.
{"formula": "MoF4", "space_group": "P1", "property": "lattice thermal conductivity", "of": {"temperature_K": 300}, "method": {"name": "the phonons' Boltzmann equation by relaxation times, with three-phonon and isotope scattering but none by spins, and wave-like tunnelling between branches, on forces from r²SCAN+U+rVV10", "program": "The DFT code and phono3py 4.13, with our own scripts for the force constants", "known_error": "In our tests near 300 K, some in PBEsol, crystals that were too anharmonic for this method or had imaginary modes came out at 0.3 to 4 times the measured value."}, "notes": ["The forces are those of the antiferromagnetic state that was calculated, at 0 K. Heat that the spins carry is left out, and so is their scattering of phonons. That scattering would lower the lattice's part, above all where the spins are disordered. In our test at 300 K, MnF₂, MnO and MnTe, and NiO and Fe₂O₃ with a U, came out at 0.7 to 1.4 times their measured conductivities, but Cr₂O₃ at 3.4 times.", "An element's sites are numbered in the order in which the structure lists them.", "Wavevectors q are in the reciprocal axes of the conventional cell.", "The remaining notes are on the crystal's structure and ground state.", "r²SCAN+U+rVV10 can choose the wrong magnetic order, or give one to a crystal that really has none."], "caution": "Some of these results are doubtful; see the notes after them.", "values": {"conductivity_W_per_m_K": null}, "structure": {"cell": {"a": 4.915, "b": 5.225, "c": 5.574, "alpha": 117.47, "beta": 102.42, "gamma": 90.01}, "sites": [["Mo", "1a", 0, 0, 0], ["Mo", "1a", 0.4451, 0.5024, 0.0048], ["F", "1a", 0.1661, 0.6352, 0.7659], ["F", "1a", 0.1656, 0.136, 0.7656], ["F", "1a", 0.2741, 0.3773, 0.2508], ["F", "1a", 0.287, 0.8777, 0.251], ["F", "1a", 0.6153, 0.3559, 0.7105], ["F", "1a", 0.6915, 0.8492, 0.6977], ["F", "1a", 0.7554, 0.3244, 0.1664], ["F", "1a", 0.7676, 0.8293, 0.1669]], "relaxed_in": "r²SCAN+U+rVV10 (U = 2.7 eV on Mo)", "starting_structure": "a calculated one from the Materials Project"}, "ground_state": {"method": "r²SCAN+U+rVV10", "program": "dft", "energy_above_hull_meV_per_atom": 22, "magnetic_order": "antiferromagnetic"}, "notes_on_the_results": {"notes": ["The conductivity isn't settled, since the fitted force constants give imaginary phonons, among them one of 9i cm⁻¹ at q = (0, 0, 1/5) (in the Brillouin zone of P1), moving the atoms mostly along b, with 60% of its kinetic energy on F (12% on F8 and 11% on F7) and 40% on Mo (20% on Mo2 and 20% on Mo1), which may be the fit's error or a real instability.", "With the imaginary modes simply left out, phono3py gives 3.6 W/(m K) at 300 K, as a mean over directions, with principal values from 1.0 to 5.4. That is by relaxation times and tunnelling, and without four-phonon scattering. It may be far off, and counts as no value. In our test in DFT, five real crystals with modes of up to 110i cm⁻¹ came out at 0.3 to 1.9 times their measured conductivities.", "In its harmonic spectrum, by frozen waves, a mode at Γ or on the zone's boundary is too soft, beside the calculation's noise, to be sure of its frequency or that it's real.", "The remaining notes are on the crystal's structure and ground state.", "The crystal's relaxation moved far from the starting structure.", "The crystal's structure is within 0.1 Å of space group Cm.", "Another structure of this formula, one built by analogy with a form of CrF₄, in space group C2/c, lies 8 meV per atom below the crystal.", "A U works against bonds between atoms of Mo or W, and favours moments in their place. In this crystal, atoms of Mo or W have moments, and their polyhedra share edges or faces. Not all such neighbours really bond. But if these do, their moments, their couplings and the gap may be false, and a form with shorter bonds may be more stable.", "The gap in r²SCAN+U+rVV10 may be too narrow, but a U on Mo or W can also open a gap in a crystal that is really a metal."]}, "run_times": {"this_property": ["Drawing of randomly displaced supercells: 3 s on 4 vCPUs (AMD EPYC).", "r²SCAN+U+rVV10 single point, 146 runs (spin-polarised): from 17 s (60 atoms, 6 k-points) to 59 s (100 atoms, 2×2×2 k-mesh) on 16 vCPUs (AMD EPYC), summing to 81 min.", "PBEsol+U single point, 4 runs (20 atoms, spin-polarised): from 11 s (18 k-points, light settings) to 20 s (40 k-points) on 4 vCPUs (AMD EPYC), summing to 59 s.", "PBEsol+U search for the lowest filling of the orbitals, 2 runs (20 atoms, 12 k-points, spin-polarised, light settings): 12 to 49 s each on 4 vCPUs (AMD EPYC).", "PBEsol+U relaxation, 3 runs (20 atoms, spin-polarised): from 14 s (40 k-points, 2 steps) to 44 s (40 k-points, 16 steps) on 16 vCPUs (AMD EPYC), summing to 86 s.", "PBEsol+U single point with band energies, 2 runs (20 atoms, 144 k-points, spin-polarised): 29 s (bands at 14 k-points) and 52 s (bands at 139 k-points) on 16 vCPUs (AMD EPYC).", "PBEsol+U DFPT permittivity and Born charges with their ground state (20 atoms, 75 k-points, further k-points of its own for the field's response, spin-polarised): 74 s on 16 vCPUs (AMD EPYC).", "phono3py, harmonic phonons, after a fit of force constants to given forces (10 atoms, 891 q-points): 7.1 min on 16 vCPUs (AMD EPYC).", "phono3py, phonon Boltzmann transport by relaxation times with three-phonon scattering, after a fit of force constants to given forces (10 atoms, 891 q-points): 12 min on 16 vCPUs (AMD EPYC).", "Together these used 28 vCPU-hours."]}}